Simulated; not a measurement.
{"formula": "K5Li2EuF10", "space_group": "Pnma", "property": "lattice thermal conductivity", "of": {"temperature_K": 600}, "method": {"name": "the phonons' Boltzmann equation with three-phonon, four-phonon and isotope scattering but none by spins, and wave-like tunnelling between branches, on forces from r²SCAN", "program": "The DFT code, phono3py 4.13 and FourPhonon 1.3, with our own scripts for the force constants", "known_error": "In our tests near 300 K, some in PBEsol, crystals that were too anharmonic for this method or had imaginary modes came out at 0.3 to 4 times the measured value."}, "notes": ["The forces are those of the ferromagnetic state that was calculated, at 0 K. Heat that the spins carry is left out, and so is their scattering of phonons. That scattering would lower the lattice's part, above all where the spins are disordered. In our test at 300 K, MnF₂, MnO and MnTe, and NiO and Fe₂O₃ with a U, came out at 0.7 to 1.4 times their measured conductivities, but Cr₂O₃ at 3.4 times.", "An element's sites are numbered in the order in which the structure lists them.", "Wavevectors q are in the reciprocal axes of the conventional cell.", "The remaining notes are on the crystal's structure and ground state.", "r²SCAN puts Eu's filled 4f levels too high, which narrows the gap of a compound of divalent Eu or closes it, and its volume can be 5% too small. It also binds trivalent Eu too weakly, by about 0.6 eV for each Eu atom beyond its usual error, in our test against measurement.", "Beside the open 4f shell of trivalent Ce, Eu or Yb, the gap in r²SCAN usually opens at the 4f levels, and was 4 to 8 times too narrow in our tests on five oxides.", "r²SCAN can choose the wrong magnetic order, or give one to a crystal that really has none."], "caution": "Some of these results are doubtful; see the notes after them.", "structure": {"cell": {"a": 20.379, "b": 7.722, "c": 6.827}, "sites": [["K", "4c", 0.1378, 0.25, 0.064], ["K", "8d", 0.0431, 0.5218, 0.7471], ["K", "8d", 0.2171, 0.025, 0.5708], ["Li", "4c", 0.0778, 0.25, 0.4713], ["Li", "4c", 0.3269, 0.25, 0.3421], ["Eu", "4c", 0.3929, 0.25, 0.7613], ["F", "4c", 0.1269, 0.25, 0.6887], ["F", "4c", 0.2402, 0.25, 0.2898], ["F", "4c", 0.2819, 0.25, 0.8031], ["F", "4c", 0.3684, 0.25, 0.1038], ["F", "4c", 0.4805, 0.25, 0.5428], ["F", "4c", 0.4913, 0.25, 0.9519], ["F", "8d", 0.0901, 0.0381, 0.3472], ["F", "8d", 0.1469, 0.5747, -0.0012]], "relaxed_in": "r²SCAN", "starting_structure": "a measured one from the Crystallography Open Database"}, "values": {"conductivity_W_per_m_K": null}, "ground_state": {"method": "r²SCAN", "program": "dft", "energy_above_hull_meV_per_atom": 0, "magnetic_order": "ferromagnetic", "kind_of_order_is_decided_in_this_method": false}, "notes_on_the_results": {"notes": ["The conductivity isn't settled, since in displacements as large as thermal motion's at 600 K the cubic forces are 34.1% of the harmonic ones, and we trust force constants of the lattice at rest only up to 30%. The fitted force constants give no imaginary phonon.", "Its phonons' widths are on average 14.0% of their frequencies, where we trust this perturbation theory only up to 8%. Without four-phonon scattering, whose calculated rates are unsure once they are so high, the mean width would be 8.0%. The solution itself came to 0.78 W/(m K), as a mean over directions. That and the figures below may be far off, and count as no values. In our tests, crystals that were too anharmonic mostly came out at 0.4 to 0.9 times their measured conductivities, but CuI at 4 times. The force constants were fitted to the forces in 36 randomly displaced supercells, with Born charges found by perturbation theory with PBEsol+U, on the crystal as relaxed in that, with a U of 8.8 eV on Eu.", "By direction, the solution came to 0.74 W/(m K) along a, 0.76 along b and 0.83 along c.", "The heat capacity is 2.68 MJ/(m³ K). In displacements as large as classical thermal motion's, the cubic forces are 34% of the harmonic ones. The strongest bonds set that figure, which says little of a loosely held atom. Over all the modes, most of which carry little heat, the phonons' widths are on average 14.0% of their frequencies, and would be 8.0% without four-phonon scattering. Four-phonon collisions make 19% of the scattering of those that carry the heat.", "Half of the heat is carried by phonons below 45 cm⁻¹, and nine tenths below 131, in a spectrum that reaches 616 and whose widest gap runs from 421 to 492. Half is carried by free paths of over 3.1 nm, in modes that hold 0.53% of the heat capacity. Half is carried by phonons that are faster than 2.2 km/s, and half by those that live longer than 1.4 ps. These medians follow whichever modes still carry the heat, so more scattering can raise them.", "By frequency, in steps of 25 cm⁻¹ from zero, the shares of the heat are 15, 52, 15, 7, 2, 1, 1, 1, 1 and 1%, with 5% above 250. By branch, counted from the lowest at each wavevector, the first 6 carry 21, 21, 10, 6, 12 and 4%, and the other 210 together 24%.", "These are the 8 modes with the largest shares of the heat on this mesh of 45 wavevectors, each with its number of equivalent wavevectors, its frequency, speed and lifetime, and their joint share: branch 5 at q = (0, 0, 1/5), ×2, 46 cm⁻¹, 4.2 km/s, 2.5 ps, 5.7%; branch 5 at q = (1/3, 0, 1/5), ×4, 49 cm⁻¹, 3.3 km/s, 1.6 ps, 3.9%; branch 1 at q = (1/3, 0, 0), ×2, 13 cm⁻¹, 2.3 km/s, 13 ps, 3.8%; branch 1 at q = (1/3, 0, 1/5), ×4, 25 cm⁻¹, 2.2 km/s, 3.4 ps, 3.8%; branch 2 at q = (1/3, 0, 0), ×2, 15 cm⁻¹, 2.7 km/s, 9.4 ps, 3.7%; branch 3 at q = (1/3, 0, 0), ×2, 22 cm⁻¹, 3.5 km/s, 5.3 ps, 3.6%; branch 2 at q = (1/3, 0, 1/5), ×4, 32 cm⁻¹, 2.7 km/s, 2.1 ps, 3.5%; branch 1 at q = (1/3, 1/3, 0), ×4, 39 cm⁻¹, 2.2 km/s, 1.7 ps, 3.0%. The modes nearest Γ also stand for the longer waves that the mesh misses, so their shares, and those of the lowest frequencies, depend on the mesh. The four-phonon rates are sampled at random, so the lifetime and share of a mode that is scattered mostly that way can be far off.", "It would be 8% higher without four-phonon scattering, the same with one isotope of each element, and the same by relaxation times. Tunnelling between modes gives 69% of it, or 0.54 W/(m K), which is left out of the shares of the heat above. Our own correction for the longest sound waves, which phono3py's mesh samples poorly, gives 4% of the conductivity. In grains of 100 nm, whose walls scatter every phonon, it is 0.77 W/(m K), or 99% as much. That includes 0.54 W/(m K) of tunnelling, which was calculated again with the walls' scattering added to the modes' widths. Of the heat in those grains, tunnelling aside, half is carried below 45 cm⁻¹ and nine tenths below 141, and the lowest three branches carry 52%. With tunnelling, the conductivity within such a grain is 0.72 W/(m K) along a, 0.76 along b and 0.82 along c. Tunnelling isn't calculated again for the mean values without four-phonon scattering and with one isotope of each element, but is held at 0.54 W/(m K).", "By the fitted force constants, the lowest optical mode at Γ is 34 cm⁻¹, moving the atoms mostly along c, with 34% of its kinetic energy on F, 33% on Eu and 30% on K (18% on K2 and 11% on K1); and the lowest mode of the waves that double the cell, at q = (1/2, 0, 0), is 19 cm⁻¹, moving the atoms mostly along c, with 35% of its kinetic energy on K (14% on K3 and 14% on K2), 34% on F and 28% on Eu. Under 40 cm⁻¹ the fit can be off by tens of cm⁻¹, and can hide a weak instability. A mode can be low because its atoms are heavy, so these shares needn't show which atom is held most loosely.", "At 600 K its phonons are strongly damped. Heat then also shifts their frequencies, which is left out, and can change the value by a third or more.", "A separate calculation of its harmonic spectrum, by frozen waves, found no imaginary mode at its own wavevectors.", "The remaining notes are on the crystal's structure and ground state.", "Its Eu has a moment of about 6 μB, which marks it as trivalent, or nearly so. The real trivalent ion has no moment in its ground state, since its orbital moment, which is left out here, cancels its spin. r²SCAN also puts its one empty majority-spin 4f level at or just above the Fermi level, which closes any real gap or makes it far too narrow.", "The magnetic order is undecided, since the lowest states are too close to rank with confidence."]}, "run_times": {"this_property": ["Drawing of randomly displaced supercells: 8 s on 4 vCPUs (Intel Xeon).", "r²SCAN single point, 36 runs (spin-polarised): from 1.8 min (216 atoms, 2 k-points) to 34 min (360 atoms, 2 k-points) on 16 vCPUs (Intel Xeon), summing to 6.2 h.", "r²SCAN single point, 4 runs (360 atoms, spin-polarised): from 9.7 min to 16 min (both of those: 3 k-points) on 32 vCPUs (Intel Xeon), summing to 53 min.", "PBEsol+U single point, 3 runs (72 atoms, spin-polarised): from 35 s to 98 s (both of those: 12 k-points) on 16 vCPUs (Intel Xeon), summing to 3.5 min.", "PBEsol+U search for the lowest filling of the orbitals (72 atoms, 4 k-points, spin-polarised, light settings): 2.7 min on 16 vCPUs (AMD EPYC).", "PBEsol+U relaxation (72 atoms, 12 k-points, spin-polarised, 5 steps): 84 s on 16 vCPUs (Intel Xeon).", "PBEsol+U single point with band energies, 2 runs (72 atoms, 40 k-points, spin-polarised): 53 s (bands at 5 k-points) and 87 s (bands at 33 k-points) on 16 vCPUs (Intel Xeon).", "PBEsol+U DFPT permittivity and Born charges with their ground state (72 atoms, 12 k-points, spin-polarised): 58 min on 16 vCPUs (Intel Xeon).", "phono3py and FourPhonon, phonon Boltzmann transport with three-phonon scattering and randomly sampled four-phonon processes, after a fit of force constants to given forces (72 atoms, 45 three-phonon q-points): 17 min on 16 vCPUs (AMD EPYC).", "Together these used 150 vCPU-hours."]}}